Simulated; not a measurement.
{"formula": "BaPtZn", "space_group": "P-6m2", "property": "relaxed structure and formation energy", "method": {"name": "r²SCAN", "program": "our DFT code", "known_error": "On alloys and other crystals with few anions or none in our tests, it missed measured formation enthalpies by 0.05 eV per atom and volumes by 1.5% on average. Its competing phases and elements may have used any of our builds. Put on one zero, their energies agreed within 0.13 meV per atom in nine of ten, but about one magnetic run in fifty ended in another state."}, "notes": ["A learned potential took the relaxation's first steps, and DFT finished it. No distortion of lower symmetry was looked for, except any that an order of spins or orbitals brings, so the crystal may be unstable against one.", "The values with spin–orbit coupling rest on a further run, with no atom moved. All the others leave it out. In our tests on six compounds, our DFT code and VASP differed by 0.01 eV per atom on average in the coupling's effect on the formation energy.", "The hull is built from a list of measured and predicted phases of these elements, in the same method. Most of those were relaxed by a learned potential and then loosely by DFT, which in a few left the potential's cell as it was.", "In our tests the cohesive energies of 22 transition metals missed by 0.4 eV per atom on average, and a compound carries its elements' errors in proportion.", "The states at the Fermi level are averaged over about 0.1 eV.", "The formation energy is relative to bcc Ba, fcc Pt and hcp Zn."], "structure": {"cell": {"a": 4.429, "c": 4.602}, "sites": [["Ba", "1a", 0, 0, 0], ["Pt", "1d", "1/3", "2/3", 0.5], ["Zn", "1f", "2/3", "1/3", 0.5]], "relaxed_in": "r²SCAN", "before_relaxation": {"source": "a calculated one from the Alexandria database", "space_group": "P-6m2", "cell": {"a": 4.493, "c": 4.59}, "sites": [["Ba", "1a", 0, 0, 0], ["Pt", "1d", "1/3", "2/3", 0.5], ["Zn", "1f", "2/3", "1/3", 0.5]]}}, "values": {"formation_energy_eV_per_atom": -0.734, "energy_above_hull_meV_per_atom": 0, "cohesive_energy_eV_per_atom": 3.8, "band_gap_eV": 0.0, "states_at_fermi_level_per_eV_per_atom": 0.3, "unenhanced_sommerfeld_coefficient_mJ_per_K2_per_mol_of_atoms": 0.71, "density_g_per_cm3": 8.45, "volume_Å3_per_atom": 26.06, "magnetic_order": "none", "formation_energy_with_spin_orbit_eV_per_atom": -0.697, "band_gap_with_spin_orbit_eV": 0.0, "states_at_fermi_level_with_spin_orbit_per_eV_per_atom": 0.29, "dimensions_of_bonding": 3, "is_polar": false, "nearest_neighbours_Å": {"Pt–Zn": 2.56, "Ba–Zn": 3.44}, "neighbours": {"Ba": "6 Zn at 3.44 Å and 6 Pt at 3.44 Å", "Pt": "3 Zn at 2.56 Å and 6 Ba at 3.44 Å", "Zn": "3 Pt at 2.56 Å and 6 Ba at 3.44 Å"}, "lowest_mixture_of_other_formulas": [{"formula": "BaPtZn2", "space_group": "Cmcm", "share_of_atoms": 0.667, "formation_energy_eV_per_atom": -0.602, "structure_is_by_analogy": true}, {"formula": "BaPt", "space_group": "P6_3/mmc", "share_of_atoms": 0.333, "formation_energy_eV_per_atom": -0.893, "structure_is_from": "the Materials Project"}], "energy_above_that_mixture_meV_per_atom": -35}, "notes_on_the_results": {"notes": ["Another structure of this formula, one from OQMD in space group P6_3/mmc, lies 5 meV per atom below the crystal, which counts as a tie, and has nearly the same volume.", "No lower state came from starting with parallel spins."]}, "run_times": {"relaxation_and_ground_state": ["The learned potential PET-MAD, first guess at the structure, which DFT may not use (3 atoms): 15 s on 4 vCPUs (AMD EPYC).", "Our DFT code, r²SCAN single point, 4 runs (3 atoms): from 6 s (8×8×8 k-mesh, light settings) to 10 s (8×8×8 k-mesh, spin-polarised, light settings) on 4 vCPUs (Intel Xeon), summing to 32 s.", "Our DFT code, r²SCAN relaxation (3 atoms, 648 k-points, 5 steps): 13 s on 4 vCPUs (Intel Xeon).", "Our DFT code, r²SCAN relaxation (3 atoms, 15×15×15 k-mesh, 4 steps): 17 s on 16 vCPUs (Intel Xeon).", "Our DFT code, r²SCAN single point with band energies (3 atoms, 9×9×9 k-mesh, bands at 228 k-points): 11 s on 4 vCPUs (Intel Xeon).", "Our DFT code, r²SCAN single point with density of states (3 atoms, 13×13×13 k-mesh): 23 s on 4 vCPUs (Intel Xeon).", "Our DFT code, r²SCAN+SOC single point with density of states (3 atoms, 13×13×13 k-mesh): 10 s on 16 vCPUs (AMD EPYC).", "Together these used 13 vCPU-minutes."]}}